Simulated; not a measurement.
{"series": "O on P's site in InP, at each charge, as a scatterer of heat", "what_changes": "the charge", "about": "These values are gathered from the members' own records, and the series may have further members that aren't given here. A pair of members is compared in the methods that have both. The methods disagree on it if two put it in opposite orders, each by more than any stated margin, and it's otherwise too close to tell if one is within that margin. Signs are counted likewise. A percentage is null where the mean size is within the margin. Agreement between methods doesn't show that they're right.", "quantities": [{"quantity": "the thermal resistivity that 1e20 defects per cm³ add at 300 K, in m K/kW", "methods_and_checks": ["Each value is from VASP's force constants in that method, our T-matrix for one defect, and phono3py's Boltzmann equation, with our own sum over the three lowest branches. HSE06 and PBEsol take part of their force constants from r²SCAN, so the three aren't independent. Scattering by free carriers is left out, and for dopants that give them the measured added resistivity is typically four times r²SCAN's. For other impurities r²SCAN's is typically off by a factor of 1.6, either way. Both missed our pass mark of 1.5. Defects nearly always lower the conductivity, so the tally of signs says little here."], "members": [{"member": "a charge of +1", "r²SCAN": 8.36, "HSE06": 7.83, "PBEsol": 9.52}, {"member": "a charge of 0", "r²SCAN": 8.07, "HSE06": 6.87, "PBEsol": 7.91}, {"member": "a charge of −1", "r²SCAN": 18.7, "HSE06": 17.5, "PBEsol": 16.9}], "agreement": {"all methods": {"on_each_member's_sign": {"agree": 3, "disagree": 0}, "on_each_pair's_order": {"agree": 3, "disagree": 0}}, "HSE06 against r²SCAN": {"on_each_member's_sign": {"agree": 3, "disagree": 0}, "on_each_pair's_order": {"agree": 3, "disagree": 0}, "mean_difference": -0.977, "mean_absolute_difference_as_percent_of_the_mean_size": 8.3, "mean_absolute_difference_in_changes_between_members_as_percent_of_their_mean_size": 6.3}, "PBEsol against r²SCAN": {"on_each_member's_sign": {"agree": 3, "disagree": 0}, "on_each_pair's_order": {"agree": 3, "disagree": 0}, "mean_difference": -0.267, "mean_absolute_difference_as_percent_of_the_mean_size": 8.9, "mean_absolute_difference_in_changes_between_members_as_percent_of_their_mean_size": 27.8}}}, {"quantity": "the fall in the conductivity, as a mean over directions, at 300 K with 1e20 defects per cm³, in per cent", "methods_and_checks": ["Each value is from VASP's force constants in that method, our T-matrix for one defect, and phono3py's Boltzmann equation, with our own sum over the three lowest branches. HSE06 and PBEsol take part of their force constants from r²SCAN, so the three aren't independent. Scattering by free carriers is left out, and for dopants that give them the measured added resistivity is typically four times r²SCAN's. For other impurities r²SCAN's is typically off by a factor of 1.6, either way. Both missed our pass mark of 1.5. Defects nearly always lower the conductivity, so the tally of signs says little here."], "members": [{"member": "a charge of +1", "r²SCAN": 34.6, "HSE06": 35.5, "PBEsol": 33.3}, {"member": "a charge of 0", "r²SCAN": 33.8, "HSE06": 32.5, "PBEsol": 29.3}, {"member": "a charge of −1", "r²SCAN": 54.3, "HSE06": 55.2, "PBEsol": 47.0}], "agreement": {"margin": 1.0, "all methods": {"on_each_member's_sign": {"agree": 3, "disagree": 0}, "on_each_pair's_order": {"agree": 2, "disagree": 0, "too_close_to_tell": 1}}, "HSE06 against r²SCAN": {"on_each_member's_sign": {"agree": 3, "disagree": 0}, "on_each_pair's_order": {"agree": 2, "disagree": 0, "too_close_to_tell": 1}, "mean_difference": 0.167, "mean_absolute_difference_as_percent_of_the_mean_size": 2.5, "mean_absolute_difference_in_changes_between_members_as_percent_of_their_mean_size": 10.7}, "PBEsol against r²SCAN": {"on_each_member's_sign": {"agree": 3, "disagree": 0}, "on_each_pair's_order": {"agree": 2, "disagree": 0, "too_close_to_tell": 1}, "mean_difference": -4.37, "mean_absolute_difference_as_percent_of_the_mean_size": 10.7, "mean_absolute_difference_in_changes_between_members_as_percent_of_their_mean_size": 29.3}}}, {"quantity": "the guest's mean stiffness against being moved alone, as a change in per cent from that of the atom that it replaces", "methods_and_checks": ["Each value is from VASP's force constants in that method, our T-matrix for one defect, and phono3py's Boltzmann equation, with our own sum over the three lowest branches. HSE06 and PBEsol take part of their force constants from r²SCAN, so the three aren't independent. Scattering by free carriers is left out, and for dopants that give them the measured added resistivity is typically four times r²SCAN's. For other impurities r²SCAN's is typically off by a factor of 1.6, either way. Both missed our pass mark of 1.5."], "members": [{"member": "a charge of +1", "r²SCAN": -50.0, "HSE06": -53.0, "PBEsol": -48.0}, {"member": "a charge of 0", "r²SCAN": -57.0, "HSE06": -61.0, "PBEsol": -52.0}, {"member": "a charge of −1", "r²SCAN": -55.0, "HSE06": -60.0, "PBEsol": -49.0}], "agreement": {"margin": 2.0, "all methods": {"on_each_member's_sign": {"agree": 3, "disagree": 0}, "on_each_pair's_order": {"agree": 1, "disagree": 0, "too_close_to_tell": 2}}, "HSE06 against r²SCAN": {"on_each_member's_sign": {"agree": 3, "disagree": 0}, "on_each_pair's_order": {"agree": 2, "disagree": 0, "too_close_to_tell": 1}, "mean_difference": -4.0, "mean_absolute_difference_as_percent_of_the_mean_size": 7.4, "mean_absolute_difference_in_changes_between_members_as_percent_of_their_mean_size": 28.6}, "PBEsol against r²SCAN": {"on_each_member's_sign": {"agree": 3, "disagree": 0}, "on_each_pair's_order": {"agree": 1, "disagree": 0, "too_close_to_tell": 2}, "mean_difference": 4.33, "mean_absolute_difference_as_percent_of_the_mean_size": 8.0, "mean_absolute_difference_in_changes_between_members_as_percent_of_their_mean_size": 57.1}}}]}